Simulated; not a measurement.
{"formula": "Ti3Fe2", "space_group": "P4/mmm", "property": "Bader charges", "method": {"name": "r²SCAN, with Bader's analysis of an all-electron density by linearised augmented plane waves (LAPW), on the structure that was relaxed by PAW", "program": "The DFT code, after a first analysis in the DFT code", "known_error": "LAPW is used since a first analysis by PAW showed a very flat density between the atoms. There a small change of the density can create, remove or multiply the electrons outside the atoms, and the DFT code warns that even a small error or strain can change an atom's charge by over 1 e. We give no figure for LAPW's own error, and these values are for one functional, one volume and one k-mesh, and for its default basis. A larger basis can still change or remove a faint maximum."}, "notes": ["Sites are numbered by element in the order of the structure's list, and are given only where an element's atoms differ by 0.05 e or more.", "A Bader charge is not an oxidation state: in a salt it's usually smaller, and in an alloy it also counts how the atoms share the space.", "Our own script averages the atoms' charges, and gives any maximum of the density on a bond between two like atoms of a non-metal or metalloid to those atoms.", "Electrons between the atoms, as in an electride, count as an atom's unless the density has a maximum there.", "The remaining notes are on the crystal's structure and ground state.", "r²SCAN puts the magnetic metals Cr, Fe and Co too low in energy beside many of their compounds, so one that has been made can seem unstable, most of all where that element is among its competing phases."], "values": {"mean_charges_e": {"Ti": 0.91, "Fe": -1.36}, "charges_of_unlike_sites_e": {"Ti1": 1.3, "Ti2": 0.0, "Ti3": 1.29, "Ti4": 0.79, "Fe1": -1.3, "Fe2": -1.43}, "mean_basin_volumes_Å3": {"Ti": 11.6, "Fe": 16.4}}, "structure": {"cell": {"a": 2.947, "c": 15.582}, "sites": [["Ti", "1a", 0, 0, 0], ["Ti", "1d", 0.5, 0.5, 0.5], ["Ti", "2g", 0, 0, 0.1885], ["Ti", "2g", 0, 0, 0.3766], ["Fe", "2h", 0.5, 0.5, 0.0941], ["Fe", "2h", 0.5, 0.5, 0.2825]], "relaxed_in": "r²SCAN", "starting_structure": "a calculated one from the Alexandria database"}, "ground_state": {"method": "r²SCAN", "program": "dft", "energy_above_hull_meV_per_atom": 26, "magnetic_order": "none"}, "notes_on_the_results": {"notes": ["LAPW finds no maxima of the density that belong to no atom, but a small change of the density could create some.", "A run by PAW on the same build, with a cutoff of 700 eV, has no electrons outside the atoms, and the same charges within 0.01 e."]}, "run_times": {"this_property": ["r²SCAN single point with Bader charges (10 atoms, 676 k-points): 33 s on 4 vCPUs (AMD EPYC).", "r²SCAN all-electron LAPW single point with Bader charges (10 atoms, 676 k-points): 3.0 min on 4 vCPUs (Intel Xeon).", "r²SCAN single point with Bader charges (10 atoms, 676 k-points, 700 eV cutoff): 29 s on 4 vCPUs (Intel Xeon).", "Together these used 16 vCPU-minutes."]}}